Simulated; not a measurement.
{"formula": "Y3Ag2", "space_group": "Pbam", "property": "magnetic ground state among collinear orders", "method": {"name": "r²SCAN", "program": "dft", "known_error": "On metals with no moment on V to Ni or in an f shell in our tests, it told rightly whether a magnet has a net moment or is an antiferromagnet in 4 of 7, gave moments to 7 of 18 that have no magnetic order, and made weak magnets' moments several times too large. Its competing phases and elements may have used any of our builds. Put on one zero, their energies agreed within 0.13 meV per atom in nine of ten, but about one magnetic run in fifty ended in another state."}, "notes": ["The moments are spins alone, and a site's is that within a sphere whose radius is about 0.4 of its atom's shortest bond.", "A label such as Y2 counts that element's sites, in the structure's order."], "caution": "Some of these results are doubtful; see the notes after them.", "structure": {"cell": {"a": 7.679, "b": 8.799, "c": 3.898}, "sites": [["Y", "2a", 0, 0, 0], ["Y", "4h", 0.1581, 0.3268, 0.5], ["Ag", "4g", 0.1319, 0.6224, 0]], "relaxed_in": "r²SCAN", "starting_structure": "a calculated one from the Alexandria database"}, "values": {"magnetic_order": "antiferromagnetic", "kind_of_order_is_decided_in_this_method": false, "net_moment_μB_per_formula_unit": 0.0, "site_moments_μB": {"Y2": [0.05, -0.05]}, "list_of_orders": [{"order": "parallel spins", "energy_meV_per_magnetic_atom": -8.1}, {"order": "parallel spins (0.2 μB on Y)", "energy_meV_per_magnetic_atom": 0}, {"order": "no moments", "energy_meV_per_magnetic_atom": 14.6}]}, "ground_state": {"method": "r²SCAN", "program": "dft", "energy_above_hull_meV_per_atom": 32}, "notes_on_the_results": {"notes": ["By their coarse meshes of k-points, the list's energies can be several meV off.", "The crystal's relaxation began in space group P4/mbm with 10 atoms in the primitive cell, and didn't keep that symmetry.", "Another structure of this formula, one from Alexandria in space group P4/mmm, lies 14 meV per atom below the crystal.", "The magnetic order is undecided, since the runs disagree on how the lowest states rank. One of them has a net moment of 0.5 μB per formula unit, and the values are for another. Spins are opposed in 1/3 of the Y2–Y2 pairs at 3.90 Å and in all at 4.07 Å. The spins form alternating (010) layers, 1.4 to 3.0 Å apart. In the usual tetragonal axes of the undistorted crystal, they are (100) layers. DFT often gives a metal weak moments that the real one lacks, so this one's may not be real.", "This is the lowest state found from 18 collinear starts. The list's distances and energies, per magnetic atom, are from rougher runs with fewer k-points, on the structure relaxed from parallel spins. With the two compared states relaxed and with the full k-points, this state lies 36 meV per magnetic atom below the state that is the list's zero. The atoms that count as magnetic here are 2/3 of the Y.", "This order ends lower than any in the list, after a relaxation that strains the crystal by up to 7.2% and shifts atoms by up to 0.09 Å."]}}